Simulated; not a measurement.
{"formula": "C10H12CoNO7P", "space_group": "P-1", "property": "Bader charges", "method": {"name": "r²SCAN+rVV10, with Bader's analysis of the density", "program": "our DFT code", "known_error": "In our tests on over 100 crystals, our DFT code's and VASP's mean charges of an element differed by 0.01 e in the median, and by about 0.3 e at most, in perchlorates, where our DFT code's match a calculation with all the electrons."}, "notes": ["Sites are numbered by element in the order of the structure's list, and are given only where an element's atoms differ by 0.05 e or more.", "A Bader charge is not an oxidation state: in a salt it's usually smaller, and in an alloy it also counts how the atoms share the space.", "Our own script averages the atoms' charges, and gives any maximum of the density on a bond between two like atoms of a non-metal or metalloid to those atoms.", "The remaining notes are on the crystal's structure and ground state.", "Without a U, the gap in r²SCAN+rVV10 of a compound with moments on an open d shell can be several times too narrow.", "r²SCAN+rVV10 can choose the wrong magnetic order, or give one to a crystal that really has none."], "structure": {"cell": {"a": 5.292, "b": 5.584, "c": 20.341, "alpha": 95.33, "beta": 94.11, "gamma": 108.05}, "sites": [["N", "2i", 0.1992, 0.1366, 0.2996], ["H", "2i", 0.0687, 0.8631, 0.8106], ["H", "2i", 0.0881, 0.4604, 0.3142], ["H", "2i", 0.1282, 0.8105, 0.6578], ["H", "2i", 0.2177, 0.7855, 0.269], ["H", "2i", 0.1999, 0.6357, 0.9002], ["H", "2i", 0.2239, 0.098, 0.0162], ["H", "2i", 0.2789, 0.3334, 0.7869], ["H", "2i", 0.3796, 0.8374, 0.5676], ["H", "2i", 0.4255, 0.8849, 0.4319], ["H", "2i", 0.5027, 0.1141, 0.2433], ["H", "2i", 0.4081, 0.1085, 0.877], ["H", "2i", 0.4251, 0.6012, 0.7026], ["Co", "2i", 0.1308, 0.2007, 0.5633], ["C", "2i", -0.0017, 0.5711, 0.8752], ["C", "2i", 0.0761, 0.3021, 0.1745], ["C", "2i", 0.1137, 0.8874, 0.3004], ["C", "2i", 0.0809, 0.2953, 0.339], ["C", "2i", 0.1043, 0.7937, 0.0582], ["C", "2i", 0.1872, 0.646, 0.1073], ["C", "2i", 0.3347, 0.3877, 0.2071], ["C", "2i", 0.419, 0.2592, 0.2629], ["C", "2i", 0.4484, 0.7273, 0.1382], ["C", "2i", 0.5205, 0.6, 0.1878], ["P", "2i", 0.2481, 0.4025, 0.4236], ["O", "2i", 0.0702, 0.2261, 0.6681], ["O", "2i", 0.1266, 0.2691, 0.9689], ["O", "2i", 0.1476, 0.1701, 0.4615], ["O", "2i", 0.165, 0.6306, 0.4478], ["O", "2i", 0.2946, 0.9981, 0.0478], ["O", "2i", 0.4069, 1.0147, 0.584], ["O", "2i", 0.4519, 0.5305, 0.5808]], "relaxed_in": "r²SCAN+rVV10", "starting_structure": "a measured one from the Crystallography Open Database"}, "values": {"mean_charges_e": {"N": -1.31, "H": 0.22, "Co": 1.48, "C": 0.31, "P": 3.67, "O": -1.36}, "charges_of_unlike_sites_e": {"H1": 0.04, "H2": 0.07, "H3": 0.1, "H4": 0.06, "H5": 0.1, "H6": 0.66, "H7": 0.06, "H8": 0.63, "H9": 0.64, "H10": 0.05, "H11": 0.08, "H12": 0.12, "C1": -0.03, "C2": -0.04, "C3": 1.51, "C4": -0.27, "C5": 1.66, "C6": -0.01, "C7": -0.03, "C8": 0.36, "C9": -0.03, "C10": -0.03, "O1": -1.26, "O2": -1.25, "O3": -1.51, "O4": -1.52, "O5": -1.23, "O6": -1.26, "O7": -1.53}, "mean_basin_volumes_Å3": {"N": 10.4, "H": 4.7, "Co": 9.2, "C": 9.3, "P": 3.4, "O": 15.4}}, "ground_state": {"method": "r²SCAN+rVV10", "program": "our DFT code", "energy_above_hull_meV_per_atom": 170, "magnetic_order": "antiferromagnetic"}, "run_times": {"this_property": ["Our DFT code, r²SCAN+rVV10 single point with Bader charges (128 atoms, 36 k-points, spin-polarised): 3.4 min on 16 vCPUs (Intel Xeon)."]}}